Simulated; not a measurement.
{"formula": "KCrSeS", "space_group": "R3m", "property": "effective masses", "method": {"name": "r²SCAN without spin–orbit coupling or phonons, as the bare bands' conductivity masses, averaged over each edge's carriers at 300 K", "program": "The DFT code and BoltzTraP2 26.3.1", "known_error": "We have no test on magnets or on bands as narrow as its holes', whose masses depend strongly on the functional, and whose real carriers often hop as small polarons."}, "notes": ["A carrier's mass is the harmonic mean over directions.", "The distance to the next band is the least at one k-point, among the states within 0.1 eV of the edge.", "A density-of-states mass is that of one band with both spins which would hold as many carriers.", "Spin–orbit coupling splits a degenerate valence top, and can make the holes' density-of-states mass lighter.", "The moments are held in their order, which a real crystal may have lost at 300 K. Another order, even of nearly the same energy, can halve or double a heavy mass.", "Coordinates of k are in the reciprocal axes of the conventional cell.", "The remaining notes are on the crystal's structure and ground state.", "r²SCAN can choose the wrong magnetic order, or give one to a crystal that really has none."], "caution": "The crystal's structure or ground state is in some doubt; see the notes after the results.", "structure": {"cell": {"a": 3.74, "c": 21.73}, "sites": [["K", "3a", 0, 0, 0], ["Cr", "3a", 0, 0, 0.4922], ["Se", "3a", 0, 0, 0.222], ["S", "3a", 0, 0, 0.769]], "relaxed_in": "r²SCAN", "starting_structure": "a calculated one from the Open Quantum Materials Database"}, "values": {"electron_mass_mₑ": 0.6, "electron_masses_by_direction_mₑ": {"in the ab plane": 0.5, "along c": 1.0}, "electron_density_of_states_mass_mₑ": 1.2, "effective_density_of_conduction_states_at_300_K_per_cm3": 3.5e+19, "conduction_bottom_at": "near k = (0.24, 0, 0.96)", "distance_to_the_next_conduction_band_of_its_spin_eV": 0.69, "distance_to_the_conduction_bottom_of_the_other_spin_eV": 0.52, "hole_mass_mₑ": 3.2, "hole_masses_by_direction_mₑ": {"in the ab plane": 2.5, "along c": 8.3}, "hole_density_of_states_mass_mₑ": 4.0, "effective_density_of_valence_states_at_300_K_per_cm3": 2e+20, "valence_top_at": "Γ", "distance_to_the_next_valence_band_of_its_spin_eV": 0.0, "distance_to_the_valence_top_of_the_other_spin_eV": 0.06}, "ground_state": {"method": "r²SCAN", "program": "dft", "energy_above_hull_meV_per_atom": 7, "magnetic_order": "ferromagnetic", "kind_of_order_is_decided_in_this_method": false}, "notes_on_the_results": {"notes": ["Two bands of one spin meet at the valence top, to within 5 meV.", "The remaining notes are on the crystal's structure and ground state.", "The magnetic order is undecided, since the lowest states are too close to rank with confidence.", "The gap depends on the order: in r²SCAN and on the same k-points, another state, with opposed spins and no net moment, has a gap that is 0.10 eV wider.", "Without a U, the gap in r²SCAN of a compound with moments on an open d shell can be several times too narrow."]}, "run_times": {"this_property": ["r²SCAN single point with band energies, 5 runs (4 atoms, 400 k-points, spin-polarised): from 11 s (bands at 2 k-points) to 1.7 min (bands at 277 k-points) on 4 vCPUs (Intel Xeon), summing to 3.7 min.", "r²SCAN single point with band energies, 2 runs (4 atoms, 400 k-points, bands at 320 k-points, spin-polarised): 22 to 29 s each on 16 vCPUs (Intel Xeon).", "BoltzTraP2, band interpolation and Boltzmann transport (4 atoms, 6 bands, 667 irreducible k-points): 46 s on 4 vCPUs (AMD EPYC).", "Together these used 32 vCPU-minutes."]}}